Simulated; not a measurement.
{"material": "α-FeSi₂ on CdS(0001)", "family": "semiconductors under one contact", "design": {"semiconductor": "CdS", "face": "(0001)", "contact": "alpha-FeSi2"}, "name": "α-FeSi₂ on CdS(0001)", "semiconductor": "CdS", "semiconductor_face": "(0001)", "contact": "alpha-FeSi2", "contact_structure": "tetragonal", "contact_space_group": "P4/mmm", "spin": "none, so any magnetic order is left out", "terminating_element": null, "segregated_element": null, "method": "Periodic cells of alternating semiconductor and contact, each with two interfaces and its own orientation of the contact, which takes the strain. The learned potential PET-MAD chose each cell's endings and arrangement. Our DFT code then relaxed all but the semiconductor's middle in r²SCAN (PAW, 480 eV). A barrier joins r²SCAN's Fermi level to the bulk's HSE06 band edges through the electrostatic potential in that middle, with spin–orbit coupling in the valence edge. It is the named face's, and the interface energy is the mean of that face's and the opposite one's. The interface energy is against the bulk semiconductor and the strained contact, whose strain energy is the learned potential's, at the chemical potentials given, which are in the middle of any range that is left free, and against the pure element for any added atoms. That with no reservoir has each cell at the potentials that favour it least, of those that the two crystals allow. A relaxation has settled once its forces are under 0.12 eV/Å and the next step promises under 0.03 eV, or once they are under 0.35 eV/Å and two steps have gained under 0.03 eV.", "check_against_measurements": {"summary": "The calculated electron barriers were compared with 84 published values, for cleanly laid metals and a few silicides on 16 semiconductors, and their difference between two semiconductors under one contact was 0.42 eV off (root mean square), or 0.38 eV without two partly finished cases. Diamond, SiC, GaN and ZnO were then set aside, as their barriers had been 0.6 to 1.2 eV off in separate checks of changing the contact, and on the other eleven it was 0.30 eV off, against 0.58 eV for predicting none, with barriers that were 0.16 eV too low on average, and nearly 0.4 eV on ZnS, ZnTe and CdTe. The difference between two contacts on one III–V crystal was worse than predicting none, and so was that between two nitrides or other such compounds on Si or Ge. On Ge, counting a later comparison, six of the seven contacts that were calculated under 0.35 eV measure 0.49 to 0.60. The ordered alloys, InAs, GaSb, AlSb, AlP, BP, BAs, BeTe, CdSe, the polar faces of CdS, compound contacts on any of these but Si and Ge, hole barriers, interface energies and the effect of changing the face are unchecked.", "properties": {"electron barrier": {"bar": "missed, with an error in a change of 0.42 eV, against a bar of 0.40 and 1.50 for predicting no change, once two partly finished cases are counted", "least_change_taken_as_resolved": "0.45 eV"}}, "failed": {"a barrier's change between two contacts on one III–V crystal": "an error in a change of 0.22 eV, against a bar of 0.40 and 0.17 for predicting no change", "a barrier's change between two nitrides or other such compounds on Si or Ge": "an error in a change of 0.36 eV, against a bar of 0.40 and 0.26 for predicting no change"}}, "notes": ["with one cell, the barrier is that of the arrangement found, and another search could give a different one", "on this polar face the barrier is rough, as the potential's slope in the semiconductor's middle is followed in a straight line to the face", "every interface is clean and at 0 K; the search lets the outer 3 to 4 Å of each crystal mix, which for a reactive metal can take up most or all of the contact, as that may be only 11 Å thick", "the search is short and can miss the lowest arrangement, and the barriers have no image lowering or band bending", "the k-mesh is shifted to leave out the zone's centre, so states at a band's very edge aren't sampled; a negative barrier means that the Fermi level lies in the band, and its size is rough", "VASP supplied the band edges' small steps from the k-mesh to the true extrema, and the spin–orbit shift", "the search could add or remove outer atoms, so the element that meets the contact needn't be the one that usually ends this face"], "caution": "Some of these results are doubtful; see the notes after them.", "electron_barrier_eV": 0.16, "hole_barrier_eV": 2.01, "hse06_band_gap_eV": 2.16, "interface_energy_J_per_m2": 1.46, "interface_energy_with_no_reservoir_J_per_m2": 2.28, "values_are": "means over the cells", "cells_without_a_result": 0, "barrier_standard_error_eV": 0.14, "barrier_standard_error_is": "from the 0.14 eV by which such a contact's cells usually scatter", "chemical_potentials_against_the_elements_eV": {"Cd": -0.81, "S": -0.81, "Fe": -0.32, "Si": -0.16}, "cells": [{"contact_face": "(001)", "contact_strains_percent": [0.7, -3.1], "area_angstrom2": 105.4, "formula": "Cd48Fe45S58Si73", "electron_barrier_eV": 0.16, "hole_barrier_eV": 2.01, "interface_energy_J_per_m2": 1.46, "rough_electron_barrier_at_the_opposite_face_eV": 0.67, "k_mesh": [4, 4, 1], "largest_force_eV_per_angstrom": 0.087, "relaxation_settled": true, "thickest_mixed_layer_angstrom": 0.0, "contact_atoms": 118, "contact_atoms_over_3.6_angstrom_from_the_semiconductors": 77, "structure_from_the_learned_potential": {"lattice_angstrom": [[-2.085, 10.835, 0.0], [-8.341, -7.223, 0.0], [3.271, -1.901, 38.462]], "species": ["Si", "Si", "Si", "Si", "Si", "Si", "Si", "Si", "Si", "Si", "Si", "Si", "Si", "Si", "Si", "Fe", "Fe", "Fe", "Fe", "Fe", "Fe", "Fe", "Fe", "Fe", "Fe", "Fe", "Fe", "Fe", "Fe", "Fe", "Si", "Si", "Si", "Si", "Si", "Si", "Si", "Si", "Si", "Si", "Si", "Si", "Si", "S", "S", "S", "S", "S", "S", "S", "Cd", "Cd", "Cd", "Cd", "Cd", "Cd", "S", "S", "S", "S", "S", "S", "S", "Cd", "Cd", "Cd", "Cd", "Cd", "Cd", "Cd", "S", "S", "S", "S", "S", "S", "S", "Cd", "Cd", "Cd", "Cd", "Cd", "Cd", "Cd", "S", "S", "S", "S", "S", "S", "S", "Cd", "Cd", "Cd", "Cd", "Cd", "Cd", "Cd", "S", "S", "S", "S", "S", "S", "S", "Cd", "Cd", "Cd", "Cd", "Cd", "Cd", "Cd", "S", "S", "S", "S", "S", "S", "S", "Cd", "Cd", "Cd", "Cd", "Cd", "Cd", "Cd", "S", "S", "S", "S", "S", "S", "S", "Cd", "Cd", "Cd", "Cd", "Cd", "Cd", "Cd", "S", "S", "S", "S", "S", "S", "S", "S", "S", "Fe", "Fe", "Fe", "Fe", "Fe", "Fe", "Fe", "Fe", "Fe", "Fe", "Fe", "Fe", "Fe", "Fe", "Fe", "Si", "Si", "Si", "Si", "Si", "Si", "Si", "Si", "Si", "Si", "Si", "Si", "Si", "Si", "Si", "Si", "Si", "Si", "Si", "Si", "Si", "Si", "Si", "Si", "Si", "Si", "Si", "Si", "Si", "Si", "Fe", "Fe", "Fe", "Fe", "Fe", "Fe", "Fe", "Fe", "Fe", "Fe", "Fe", "Fe", "Fe", "Fe", "Fe", "Si", "Si", "Si", "Si", "Si", "Si", "Si", "Si", "Si", "Si", "Si", "Si", "Si", "Si", "Si"], "cartesian_positions_angstrom": [[-6.507, 6.466, -16.948], [-8.852, -1.531, -16.93], [-2.768, 7.175, -16.929], [-5.79, 2.775, -16.927], [-7.349, 0.623, -16.928], [-8.051, 4.296, -16.924], [-4.258, 4.984, -16.906], [-2.035, 3.477, -16.895], [-9.604, 2.097, -16.89], [-8.179, -5.183, -16.864], [-5.104, -0.774, -16.858], [-6.635, -2.96, -16.849], [-3.58, 1.336, -16.836], [-2.898, -2.22, -16.829], [-1.383, -0.092, -16.8], [-6.17, 4.63, -15.71], [-2.358, 5.353, -15.692], [-7.705, 2.451, -15.693], [-3.928, 3.15, -15.613], [-8.526, -3.352, -15.616], [-4.616, 6.791, -15.594], [-6.996, -1.117, -15.575], [-4.756, -2.592, -15.554], [-6.303, -4.788, -15.554], [-9.24, 0.276, -15.543], [-3.1, 8.936, -15.416], [-9.938, 3.87, -15.384], [-5.486, 1.017, -15.37], [-1.705, 1.694, -15.368], [-3.267, -0.426, -15.339], [-5.805, 3.019, -14.213], [-6.466, 6.373, -14.216], [-7.396, 0.73, -14.196], [-2.116, 3.694, -14.188], [-7.968, 4.264, -14.206], [-9.505, 2.042, -14.148], [-2.798, 6.905, -14.142], [-8.711, -1.639, -14.115], [-8.089, -4.959, -14.083], [-5.256, -0.965, -14.076], [-2.933, -2.343, -14.03], [-3.646, 1.504, -14.04], [-1.394, -0.13, -13.955], [-8.32, 1.557, -12.318], [-2.756, 6.412, -12.06], [-6.31, 6.074, -12.06], [-8.056, -4.927, -11.958], [-3.935, 1.998, -11.95], [-5.644, -1.049, -11.951], [-1.179, -0.429, -11.854], [-6.313, 3.463, -11.627], [-1.954, 3.621, -11.557], [-8.547, -0.882, -11.464], [-4.54, 7.964, -11.389], [-6.209, -3.438, -11.287], [-3.484, -0.15, -10.839], [-6.255, 3.579, -9.083], [-8.35, -0.106, -9.031], [-2.062, 3.686, -9.011], [-4.258, 7.328, -8.908], [-10.319, 3.628, -8.919], [-6.27, -3.59, -8.784], [-4.086, 0.008, -8.483], [-8.343, 2.382, -8.091], [-6.267, 5.982, -8.071], [-4.147, 2.522, -8.069], [-2.148, 6.078, -8.071], [-8.378, -4.881, -8.061], [-6.292, -1.186, -8.021], [-1.818, -1.164, -7.959], [-8.341, -4.816, -5.5], [-2.085, 6.019, -5.5], [-6.256, -1.204, -5.5], [-8.341, 2.408, -5.5], [-2.085, -1.204, -5.5], [-4.17, 2.408, -5.5], [-6.256, 6.019, -5.5], [-6.256, -3.612, -4.666], [-8.341, 0.0, -4.666], [-4.17, 0.0, -4.666], [-6.256, 3.612, -4.666], [0.0, 0.0, -4.666], [-2.085, 3.612, -4.666], [-4.17, 7.223, -4.666], [-6.256, -3.612, -2.112], [-8.341, 0.0, -2.112], [-4.17, 0.0, -2.112], [-6.256, 3.612, -2.112], [0.0, 0.0, -2.112], [-2.085, 3.612, -2.112], [-4.17, 7.223, -2.112], [-8.341, -4.816, -1.277], [-2.085, 6.019, -1.277], [-6.256, -1.204, -1.277], [-8.341, 2.408, -1.277], [-2.085, -1.204, -1.277], [-4.17, 2.408, -1.277], [-6.256, 6.019, -1.277], [-8.341, -4.816, 1.277], [-2.085, 6.019, 1.277], [-6.256, -1.204, 1.277], [-8.341, 2.408, 1.277], [-2.085, -1.204, 1.277], [-4.17, 2.408, 1.277], [-6.256, 6.019, 1.277], [-6.256, -3.612, 2.112], [-8.341, 0.0, 2.112], [-4.17, 0.0, 2.112], [-6.256, 3.612, 2.112], [0.0, 0.0, 2.112], [-2.085, 3.612, 2.112], [-4.17, 7.223, 2.112], [-6.256, -3.612, 4.666], [-8.341, 0.0, 4.666], [-4.17, 0.0, 4.666], [-6.256, 3.612, 4.666], [0.0, 0.0, 4.666], [-2.085, 3.612, 4.666], [-4.17, 7.223, 4.666], [-8.341, -4.816, 5.5], [-2.085, 6.019, 5.5], [-6.256, -1.204, 5.5], [-8.341, 2.408, 5.5], [-2.085, -1.204, 5.5], [-4.17, 2.408, 5.5], [-6.256, 6.019, 5.5], [-2.133, -1.162, 8.029], [-2.118, 5.959, 8.031], [-8.361, 2.352, 8.068], [-6.198, 6.019, 8.079], [-8.261, -4.806, 8.079], [-4.222, 2.505, 8.087], [-6.234, -1.186, 8.088], [-2.107, 10.822, 8.783], [-4.121, 7.267, 8.829], [-2.068, 3.574, 8.92], [-8.356, -0.058, 8.87], [-4.203, 0.099, 8.886], [-6.162, -3.588, 8.9], [-6.343, 3.632, 8.931], [-3.122, 0.745, 11.168], [-9.453, -0.395, 11.194], [-4.179, 7.964, 11.366], [-2.158, 10.448, 11.373], [-3.512, 4.553, 11.374], [-0.794, 3.074, 11.395], [-5.651, -3.413, 11.462], [-6.958, 3.788, 11.466], [-6.308, 0.205, 11.518], [-2.171, 8.418, 12.481], [-2.084, -0.818, 12.485], [-1.49, 4.927, 12.526], [-2.786, 2.692, 12.531], [-3.77, -3.048, 12.774], [-8.833, 3.427, 12.781], [-7.349, 5.611, 12.797], [-7.47, -3.752, 12.795], [-5.141, 4.139, 12.797], [-5.963, -1.608, 12.822], [-4.451, 0.544, 12.823], [-6.642, 1.999, 12.835], [-0.6, 1.292, 12.822], [-3.662, 6.318, 12.832], [-8.149, -0.153, 12.843], [-4.084, -1.254, 14.046], [-2.48, 0.915, 14.032], [-4.765, 2.355, 14.058], [-1.783, 6.7, 14.045], [-7.831, -1.967, 14.061], [-7.109, -5.582, 14.065], [-8.514, 1.646, 14.064], [-5.498, 5.97, 14.065], [-3.958, 8.207, 14.062], [-2.387, 10.244, 14.065], [-1.035, 3.144, 14.075], [-3.225, 4.468, 14.074], [-5.608, -3.421, 14.184], [-6.994, 3.816, 14.192], [-6.292, 0.196, 14.207], [-5.597, -3.426, 16.487], [-6.297, 0.195, 16.495], [-7.835, -1.974, 16.428], [-1.017, 3.086, 16.433], [-2.529, 0.909, 16.404], [-4.061, -1.256, 16.42], [-6.993, 3.797, 16.491], [-8.53, 1.636, 16.431], [-1.721, 6.699, 16.412], [-3.231, 4.518, 16.43], [-4.758, 2.357, 16.427], [-7.124, -5.596, 16.431], [-2.4, 10.286, 16.427], [-3.926, 8.147, 16.421], [-5.462, 5.97, 16.427], [-7.48, -3.784, 17.83], [-8.187, -0.163, 17.829], [-1.364, 4.895, 17.826], [-2.883, 2.716, 17.821], [-4.409, 0.551, 17.824], [-5.95, -1.612, 17.849], [-8.871, 3.428, 17.845], [-2.058, 8.498, 17.851], [-3.584, 6.34, 17.817], [-5.111, 4.165, 17.828], [-6.648, 1.996, 17.868], [-0.662, 1.264, 17.821], [-2.187, -0.897, 17.818], [-3.716, -3.059, 17.832], [-7.335, 5.601, 17.863], [-5.596, -3.416, 19.216], [-6.31, 0.196, 19.23], [-7.833, -1.96, 19.209], [-1.009, 3.08, 19.218], [-2.53, 0.902, 19.207], [-4.063, -1.253, 19.206], [-6.996, 3.792, 19.249], [-8.528, 1.635, 19.271], [-1.711, 6.706, 19.25], [-3.237, 4.539, 19.197], [-4.77, 2.362, 19.209], [-7.131, -5.603, 19.227], [-2.401, 10.294, 19.25], [-3.926, 8.146, 19.241], [-5.453, 5.973, 19.247]]}, "structure_relaxed_in_r2scan": {"lattice_angstrom": [[-2.085, 10.835, 0.0], [-8.341, -7.223, 0.0], [3.266, -1.897, 38.516]], "species": ["Si", "Si", "Si", "Si", "Si", "Si", "Si", "Si", "Si", "Si", "Si", "Si", "Si", "Si", "Si", "Fe", "Fe", "Fe", "Fe", "Fe", "Fe", "Fe", "Fe", "Fe", "Fe", "Fe", "Fe", "Fe", "Fe", "Fe", "Si", "Si", "Si", "Si", "Si", "Si", "Si", "Si", "Si", "Si", "Si", "Si", "Si", "S", "S", "S", "S", "S", "S", "S", "Cd", "Cd", "Cd", "Cd", "Cd", "Cd", "S", "S", "S", "S", "S", "S", "S", "Cd", "Cd", "Cd", "Cd", "Cd", "Cd", "Cd", "S", "S", "S", "S", "S", "S", "S", "Cd", "Cd", "Cd", "Cd", "Cd", "Cd", "Cd", "S", "S", "S", "S", "S", "S", "S", "Cd", "Cd", "Cd", "Cd", "Cd", "Cd", "Cd", "S", "S", "S", "S", "S", "S", "S", "Cd", "Cd", "Cd", "Cd", "Cd", "Cd", "Cd", "S", "S", "S", "S", "S", "S", "S", "Cd", "Cd", "Cd", "Cd", "Cd", "Cd", "Cd", "S", "S", "S", "S", "S", "S", "S", "Cd", "Cd", "Cd", "Cd", "Cd", "Cd", "Cd", "S", "S", "S", "S", "S", "S", "S", "S", "S", "Fe", "Fe", "Fe", "Fe", "Fe", "Fe", "Fe", "Fe", "Fe", "Fe", "Fe", "Fe", "Fe", "Fe", "Fe", "Si", "Si", "Si", "Si", "Si", "Si", "Si", "Si", "Si", "Si", "Si", "Si", "Si", "Si", "Si", "Si", "Si", "Si", "Si", "Si", "Si", "Si", "Si", "Si", "Si", "Si", "Si", "Si", "Si", "Si", "Fe", "Fe", "Fe", "Fe", "Fe", "Fe", "Fe", "Fe", "Fe", "Fe", "Fe", "Fe", "Fe", "Fe", "Fe", "Si", "Si", "Si", "Si", "Si", "Si", "Si", "Si", "Si", "Si", "Si", "Si", "Si", "Si", "Si"], "cartesian_positions_angstrom": [[-6.513, 6.47, -16.962], [-8.858, -1.527, -16.938], [-2.771, 7.18, -16.932], [-5.78, 2.776, -16.942], [-7.348, 0.621, -16.941], [-8.039, 4.297, -16.952], [-4.242, 4.986, -16.916], [-2.038, 3.484, -16.904], [-9.6, 2.105, -16.901], [-8.17, -5.175, -16.88], [-5.111, -0.767, -16.865], [-6.65, -2.962, -16.859], [-3.573, 1.355, -16.839], [-2.904, -2.225, -16.845], [-1.373, -0.077, -16.812], [-6.159, 4.633, -15.74], [-2.353, 5.351, -15.685], [-7.697, 2.459, -15.699], [-3.93, 3.161, -15.585], [-8.541, -3.348, -15.621], [-4.623, 6.792, -15.603], [-7.002, -1.113, -15.577], [-4.757, -2.598, -15.562], [-6.29, -4.806, -15.579], [-9.235, 0.277, -15.544], [-3.093, 8.94, -15.43], [-9.921, 3.874, -15.385], [-5.487, 1.032, -15.364], [-1.7, 1.709, -15.365], [-3.262, -0.426, -15.349], [-5.816, 3.034, -14.182], [-6.47, 6.364, -14.217], [-7.397, 0.725, -14.205], [-2.12, 3.703, -14.15], [-7.944, 4.254, -14.227], [-9.503, 2.037, -14.153], [-2.817, 6.908, -14.153], [-8.712, -1.642, -14.113], [-8.071, -4.962, -14.1], [-5.256, -0.954, -14.088], [-2.936, -2.346, -14.06], [-3.628, 1.486, -14.051], [-1.37, -0.116, -13.979], [-8.34, 1.532, -12.321], [-2.815, 6.445, -12.079], [-6.358, 6.087, -12.059], [-7.999, -4.993, -11.971], [-3.913, 1.984, -11.95], [-5.627, -1.024, -11.955], [-1.152, -0.457, -11.876], [-6.333, 3.456, -11.626], [-1.907, 3.6, -11.547], [-8.586, -0.94, -11.481], [-4.603, 7.996, -11.424], [-6.248, -3.39, -11.287], [-3.436, -0.141, -10.82], [-6.258, 3.578, -9.06], [-8.353, -0.106, -9.035], [-2.055, 3.677, -8.991], [-4.262, 7.315, -8.913], [-10.337, 3.616, -8.92], [-6.277, -3.593, -8.778], [-4.093, 0.002, -8.475], [-8.346, 2.376, -8.107], [-6.265, 5.984, -8.078], [-4.148, 2.516, -8.076], [-2.147, 6.08, -8.083], [-8.376, -4.889, -8.066], [-6.301, -1.19, -8.025], [-1.841, -1.189, -7.968], [-8.341, -4.816, -5.5], [-2.085, 6.019, -5.5], [-6.256, -1.204, -5.5], [-8.341, 2.408, -5.5], [-2.085, -1.204, -5.5], [-4.17, 2.408, -5.5], [-6.256, 6.019, -5.5], [-6.256, -3.612, -4.666], [-8.341, 0.0, -4.666], [-4.17, 0.0, -4.666], [-6.256, 3.612, -4.666], [0.0, 0.0, -4.666], [-2.085, 3.612, -4.666], [-4.17, 7.223, -4.666], [-6.256, -3.612, -2.112], [-8.341, 0.0, -2.112], [-4.17, 0.0, -2.112], [-6.256, 3.612, -2.112], [0.0, 0.0, -2.112], [-2.085, 3.612, -2.112], [-4.17, 7.223, -2.112], [-8.341, -4.816, -1.277], [-2.085, 6.019, -1.277], [-6.256, -1.204, -1.277], [-8.341, 2.408, -1.277], [-2.085, -1.204, -1.277], [-4.17, 2.408, -1.277], [-6.256, 6.019, -1.277], [-8.341, -4.816, 1.277], [-2.085, 6.019, 1.277], [-6.256, -1.204, 1.277], [-8.341, 2.408, 1.277], [-2.085, -1.204, 1.277], [-4.17, 2.408, 1.277], [-6.256, 6.019, 1.277], [-6.256, -3.612, 2.112], [-8.341, 0.0, 2.112], [-4.17, 0.0, 2.112], [-6.256, 3.612, 2.112], [0.0, 0.0, 2.112], [-2.085, 3.612, 2.112], [-4.17, 7.223, 2.112], [-6.256, -3.612, 4.666], [-8.341, 0.0, 4.666], [-4.17, 0.0, 4.666], [-6.256, 3.612, 4.666], [0.0, 0.0, 4.666], [-2.085, 3.612, 4.666], [-4.17, 7.223, 4.666], [-8.341, -4.816, 5.5], [-2.085, 6.019, 5.5], [-6.256, -1.204, 5.5], [-8.341, 2.408, 5.5], [-2.085, -1.204, 5.5], [-4.17, 2.408, 5.5], [-6.256, 6.019, 5.5], [-2.138, -1.183, 8.016], [-2.089, 5.952, 8.01], [-8.358, 2.37, 8.057], [-6.195, 6.027, 8.067], [-8.275, -4.816, 8.059], [-4.21, 2.486, 8.068], [-6.242, -1.204, 8.061], [-2.122, 10.817, 8.788], [-4.097, 7.243, 8.832], [-2.071, 3.571, 8.932], [-8.33, -0.031, 8.865], [-4.223, 0.066, 8.881], [-6.185, -3.608, 8.885], [-6.314, 3.635, 8.905], [-3.135, 0.727, 11.117], [-9.439, -0.379, 11.157], [-4.154, 7.948, 11.384], [-2.182, 10.469, 11.388], [-3.504, 4.578, 11.397], [-0.805, 3.066, 11.408], [-5.651, -3.406, 11.445], [-6.952, 3.782, 11.447], [-6.306, 0.21, 11.53], [-2.163, 8.432, 12.504], [-2.087, -0.825, 12.492], [-1.484, 4.92, 12.561], [-2.787, 2.717, 12.565], [-3.771, -3.027, 12.774], [-8.828, 3.412, 12.782], [-7.346, 5.612, 12.774], [-7.467, -3.738, 12.794], [-5.142, 4.131, 12.804], [-5.962, -1.599, 12.811], [-4.433, 0.546, 12.82], [-6.64, 1.992, 12.826], [-0.61, 1.293, 12.831], [-3.653, 6.322, 12.85], [-8.163, -0.153, 12.849], [-4.09, -1.249, 14.059], [-2.479, 0.919, 14.058], [-4.768, 2.346, 14.067], [-1.781, 6.697, 14.078], [-7.828, -1.962, 14.072], [-7.104, -5.58, 14.06], [-8.51, 1.641, 14.078], [-5.504, 5.973, 14.066], [-3.956, 8.194, 14.088], [-2.391, 10.258, 14.088], [-1.027, 3.136, 14.098], [-3.232, 4.476, 14.099], [-5.608, -3.424, 14.178], [-6.996, 3.818, 14.188], [-6.292, 0.193, 14.197], [-5.602, -3.417, 16.485], [-6.3, 0.197, 16.494], [-7.837, -1.97, 16.438], [-1.02, 3.089, 16.453], [-2.535, 0.914, 16.425], [-4.069, -1.252, 16.43], [-6.998, 3.801, 16.49], [-8.533, 1.638, 16.443], [-1.721, 6.7, 16.44], [-3.233, 4.524, 16.449], [-4.763, 2.359, 16.434], [-7.13, -5.59, 16.433], [-2.403, 10.29, 16.448], [-3.929, 8.151, 16.445], [-5.467, 5.976, 16.432], [-7.48, -3.779, 17.849], [-8.185, -0.16, 17.846], [-1.365, 4.895, 17.863], [-2.889, 2.721, 17.853], [-4.415, 0.552, 17.841], [-5.955, -1.609, 17.87], [-8.871, 3.435, 17.855], [-2.06, 8.503, 17.88], [-3.59, 6.342, 17.836], [-5.117, 4.168, 17.842], [-6.651, 2.0, 17.877], [-0.664, 1.269, 17.844], [-2.191, -0.896, 17.843], [-3.725, -3.055, 17.849], [-7.34, 5.606, 17.87], [-5.602, -3.418, 19.256], [-6.31, 0.198, 19.271], [-7.833, -1.962, 19.254], [-1.008, 3.077, 19.263], [-2.533, 0.904, 19.246], [-4.069, -1.253, 19.245], [-6.994, 3.797, 19.282], [-8.528, 1.638, 19.306], [-1.716, 6.705, 19.289], [-3.242, 4.541, 19.237], [-4.771, 2.36, 19.24], [-7.136, -5.599, 19.265], [-2.405, 10.301, 19.29], [-3.934, 8.142, 19.28], [-5.459, 5.976, 19.286]]}}], "notes_on_the_results": {"notes": ["in cell 1 the two interfaces together are rich in the semiconductor's anions, as the search could choose among a face's endings and add atoms; a real contact with fewer to draw on could have another barrier", "at electron barriers under 0.18 eV the Fermi level is inside r²SCAN's own conduction band, whose electrons may hold the barrier up", "the search could add or remove atoms at the chemical potentials given, as if from a reservoir, and the interface energy includes what that gained; had the two crystals been their only source, with pure elements left over, the same cells would give 2.28 J/m², or less if those elements reacted in turn", "the calculated gap is 0.2 to 0.4 eV narrower than the measured one"]}, "run_times": ["structure search with the learned potential PET-MAD, 5 runs (184 to 234 atoms): 918 to 1,510 s each on 16 vCPUs (AMD EPYC, Intel Xeon).", "r²SCAN relaxation in our DFT code (224 atoms): 478 s on 16 vCPUs (AMD EPYC).", "r²SCAN single point in our DFT code (224 atoms): 1,525 s on 60 vCPUs (Intel Xeon)."]}